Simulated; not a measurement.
{"formula": "InSb", "space_group": "Cmcm", "property": "orbital make-up of the electronic states", "method": {"name": "r²SCAN+rVV10, with Löwdin's projections of the states", "program": "our DFT code", "known_error": "In our tests on 61 crystals, our DFT code and VASP agreed within 0.05 eV on a centre and 1 point on a share nine times in ten, but another choice of orbitals often changes a share by 10 to 60% of itself, and typically moves a centre by 0.1 eV, or by 0.3 for an early metal's d and 0.7 for a metal's p."}, "notes": ["Our DFT code projects the states on free atoms' orbitals, made orthogonal by Löwdin's method, and our own script averages over energy, so counts and shares are approximate.", "A shell's centre is the mean energy of the middle 80% of its filled states, over all its element's atoms, and its marks are the means around their 10% and 90% points. Its count includes its share of the bonds, so a formally empty shell has one too.", "Energies are from the Fermi level, and states are counted down to −17 eV. A shell may have gaps between its marks, so its centre is a mean and needn't be a level. Weight in a distant band can pull a mark far out, and the centre too.", "Densities of states are of both spins, and are converged to about 5%, except beside narrow peaks and in dips. Those at the Fermi level are averaged over about 0.1 eV, so beside a steep edge they take in its tail.", "The rest of the states lies in shells that aren't named, such as most elements' outer s, or in no orbital, as between the atoms.", "These states are calculated without spin–orbit coupling, which would split In 5p and Sb 5p.", "The remaining notes are on the crystal's structure and ground state.", "A real form can lie above another if it is made at high pressure or temperature. DFT can also misrank two forms, as r²SCAN puts rutile above anatase, and hcp Co above bcc."], "values": {"filled_shells": {"In 5s": {"electrons_per_atom": 1.3, "centre_eV": -4.99, "lower_mark_eV": -9.0, "upper_mark_eV": -1.2}, "In 5p": {"electrons_per_atom": 1.7, "centre_eV": null, "lower_mark_eV": null, "upper_mark_eV": -0.9}, "Sb 5s": {"electrons_per_atom": 1.6, "centre_eV": -9.17, "lower_mark_eV": -11.2, "upper_mark_eV": -4.0}, "Sb 5p": {"electrons_per_atom": 3.3, "centre_eV": -2.94, "lower_mark_eV": -6.5, "upper_mark_eV": -0.8}}, "states_at_the_fermi_level_per_eV_per_atom": 0.32, "mean_states_per_eV_per_atom_in_ranges_from_the_fermi_level": {"−1.5 to 0 eV": 0.47, "−0.3 to 0 eV": 0.34, "0 to 0.3 eV": 0.35, "0 to 1.5 eV": 0.42}, "shares_at_the_fermi_level_percent": {"Sb 5p": 47, "In 5p": 26, "In 5s": 20, "Sb 5s": 5, "the rest": 3}, "states_at_the_fermi_level_per_eV_per_atom_of_its_element": {"In 5s": 0.13, "In 5p": 0.17, "Sb 5s": 0.029, "Sb 5p": 0.3}}, "structure": {"cell": {"a": 6.008, "b": 6.187, "c": 18.036}, "sites": [["In", "4c", 0, 0.0574, 0.25], ["In", "8f", 0, 0.4291, 0.0891], ["Sb", "4c", 0, 0.5546, 0.25], ["Sb", "8f", 0, 0.0707, 0.576]], "relaxed_in": "r²SCAN+rVV10", "starting_structure": "a calculated one from the Materials Project"}, "ground_state": {"method": "r²SCAN+rVV10", "program": "our DFT code", "energy_above_hull_meV_per_atom": 136, "magnetic_order": "none"}, "notes_on_the_results": {"notes": ["Part of In 5p lies far down, among the s bands, which pull its lower mark down to −10.4 eV, and can pull its centre too, which comes out at −4.22 eV, so neither is given as a value.", "Within 1.5 eV of the Fermi level the density of states, per eV and atom and averaged over about 0.1 eV, is highest (0.64) at −1.45 eV. Within 1.5 eV of the Fermi level it is lowest (0.32) at the Fermi level.", "The remaining notes are on the crystal's structure and ground state.", "The crystal lies 136 meV per atom above another structure of this formula, a measured one (COD 9008853) in space group F-43m."]}, "run_times": {"this_property": ["Our DFT code, r²SCAN+rVV10 single point with density of states (12 atoms, 192 k-points, 900-point k-mesh for the density of states): 43 s on 16 vCPUs (AMD EPYC)."]}}